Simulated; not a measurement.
{"formula": "Rb2PtI6", "space_group": "Fm-3m", "property": "Seebeck coefficient against doping and temperature", "of": {"carriers": "holes"}, "method": {"name": "Boltzmann equation at a constant relaxation time, on r²SCAN's bands with spin–orbit coupling and without rVV10", "program": "The DFT code and BoltzTraP2 26.3.1", "known_error": "In our tests on 18 doped crystals with gaps under 1 eV in r²SCAN, it missed 76 measured coefficients by 24 μV/K in the median, and nine in ten by under 100."}, "notes": ["BoltzTraP2 interpolated the bands from 61 k-points that symmetry leaves distinct, and misses further points near the edges by about 1 meV.", "The undoped values hang on the gap, and the coefficient above all on the assumption that electrons and holes have the same relaxation time. At 300 K they hold only for a perfect crystal, since a real one's defects can outnumber so few carriers.", "Each mass is that of one parabolic band with as many holes and the same conductivity or Seebeck coefficient. Those are of the holes alone, and count the undoped crystal's own among them.", "While one sign of carrier conducts, the coefficient depends on how the relaxation time changes with energy, and not on its length. The second set of values has scattering in proportion to the density of states, which in doped crystals missed measurements by more, nearly always falling short, and sometimes had the wrong sign.", "Doping only moves the Fermi level in the static crystal's bands, which is crude at 10²¹ per cm³. Phonon drag and polarons are left out, and whether the crystal can be so doped or so heated isn't calculated."], "caution": "Some of these results are doubtful; see the notes after them.", "values": {"net_doping_per_cm3": [1e+18, 1e+19, 1e+20, 1e+21], "seebeck_coefficient_microvolt_per_K": {"300 K": [565, 369, 187, 72], "600 K": [-127, 356, 287, 126], "900 K": [-159, -81, 279, 161]}, "seebeck_coefficient_with_scattering_by_density_of_states_microvolt_per_K": {"300 K": [495, 302, 124, 20], "600 K": [-339, 70, 201, 56], "900 K": [-262, -253, 62, 90]}, "conductivity_over_relaxation_time_1e18_per_ohm_m_s": {"300 K": [0.026, 0.26, 2.5, 21], "600 K": [0.17, 0.26, 2.2, 18], "900 K": [1.2, 1.1, 2.0, 16]}, "undoped_seebeck_coefficient_microvolt_per_K": {"300 K": -359, "600 K": -214, "900 K": -166}, "undoped_seebeck_coefficient_with_scattering_by_density_of_states_microvolt_per_K": {"300 K": -612, "600 K": -357, "900 K": -262}, "undoped_conductivity_over_relaxation_time_1e18_per_ohm_m_s": {"300 K": 0.0014, "600 K": 0.19, "900 K": 1.2}, "undoped_carriers_of_each_sign_per_cm3": {"300 K": 1.4e+16, "600 K": 2.1e+18, "900 K": 1.5e+19}, "fermi_level_below_the_valence_band_top_eV": {"300 K": [-0.1, -0.04, 0.03, 0.16], "600 K": [-0.22, -0.15, -0.03, 0.14], "900 K": [-0.26, -0.23, -0.11, 0.1]}, "conductivity_mass_in_electron_masses": {"300 K": [1.1, 1.1, 1.1, 1.4], "600 K": [1.3, 1.3, 1.3, 1.5], "900 K": [1.5, 1.5, 1.5, 1.8]}, "seebeck_mass_in_electron_masses": {"300 K": [1.8, 1.8, 1.8, 2.5], "600 K": [2.1, 2.1, 2.1, 2.4], "900 K": [2.2, 2.2, 2.2, 2.3]}, "highest_power_factor_over_relaxation_time_1e10_W_per_m_K2_s": {"300 K": 11, "600 K": 30, "900 K": 41}, "doping_at_that_power_factor_per_cm3": {"300 K": 7e+20, "600 K": 8e+20, "900 K": 9e+20}, "seebeck_coefficient_at_that_power_factor_microvolt_per_K": {"300 K": 85, "600 K": 142, "900 K": 166}, "with_a_coefficient_of_at_least_100_microvolt_per_K": {"highest_power_factor_over_relaxation_time_1e10_W_per_m_K2_s": {"300 K": 11}, "doping_at_that_power_factor_per_cm3": {"300 K": 5e+20}, "seebeck_coefficient_at_that_power_factor_microvolt_per_K": {"300 K": 101}}, "gap_of_these_bands_eV": 0.4}, "structure": {"cell": {"a": 11.178}, "sites": [["Rb", "8c", 0.25, 0.25, 0.25], ["Pt", "4a", 0, 0, 0], ["I", "24e", 0.2403, 0, 0]], "relaxed_in": "r²SCAN+rVV10", "starting_structure": "a measured one from the Crystallography Open Database"}, "ground_state": {"method": "r²SCAN+rVV10", "program": "dft", "energy_above_hull_meV_per_atom": 0, "magnetic_order": "none"}, "notes_on_the_results": {"notes": ["The undoped crystal's own electrons and holes change the coefficient by 10 μV/K or more up to 10¹⁹ per cm³ at 600 K and up to 10²⁰ at 900 K, and the second set's often at heavier doping and lower temperature too. Those values, of which some even have their sign reversed, hang on the gap, and on giving electrons and holes the same relaxation time. r²SCAN usually makes a gap too narrow. HSE06 gives these bands a gap of 0.91 eV.", "The bands have a gap of 0.40 eV, against a gap of 0.47 eV without spin–orbit coupling.", "Within 0.3 eV of their top, the valence bands have maxima at Γ (one valley, shared by 2 bands) and at Γ (one valley, shared by 2 bands, 0.23 eV lower).", "The highest power factor is sought among the dopings of 10¹⁷ to 10²¹ per cm³ that give the coefficient the carriers' own sign, and leave the Fermi level within 0.5 eV of the gap. At 300 K its coefficient is under 100 μV/K in size, so the carriers' own conduction of heat would leave a poor thermoelectric.", "The remaining notes are on the crystal's structure and ground state.", "An estimate puts this formula's other structure higher. It rests on a stored DFT result in the DFT code's r²SCAN, shifted by a fit to the scale of the DFT code's r²SCAN+rVV10. Only the shift depends on a structure that a learned potential relaxed.", "In r²SCAN+rVV10, a gap as narrow as this crystal's is often half the real one, or less."]}, "run_times": {"this_property": ["r²SCAN single point, 2 runs (9 atoms): 5 s (3×3×3 k-mesh) and 8 s (5×5×5 k-mesh) on 4 vCPUs (AMD EPYC).", "r²SCAN single point with band energies, 3 runs (9 atoms, 4×4×4 k-mesh): from 10 s (bands at 11 k-points) to 14 s (bands at 12 k-points) on 4 vCPUs (AMD EPYC), summing to 37 s.", "r²SCAN+SOC single point with band energies, 3 runs (9 atoms, 4×4×4 k-mesh): from 6 s (bands at 10 k-points) to 20 s (bands at 57 k-points) on 16 vCPUs, summing to 34 s.", "BoltzTraP2, band interpolation and Boltzmann transport (9 atoms, 9 bands, 61 irreducible k-points): 4 s on 4 vCPUs (AMD EPYC).", "BoltzTraP2, band interpolation and search for valleys (9 atoms, 9 bands, 61 irreducible k-points): 2 s on 4 vCPUs (AMD EPYC).", "Together these used 13 vCPU-minutes."]}}